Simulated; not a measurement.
{"formula": "C11H10BrF3N2O3S", "space_group": "P-1", "property": "relaxed structure and formation energy", "method": {"name": "r²SCAN+rVV10", "program": "dft", "known_error": "On molecular and organic crystals with hydrogen in our tests, none with a Hubbard U, it put 14 formation energies 0.1 eV per atom below their measured enthalpies, and made volumes 5% too small, on average. Its competing phases and elements may have used any of our builds. Put on one zero, their energies agreed within 0.13 meV per atom in nine of ten, but about one magnetic run in fifty ended in another state."}, "notes": ["The hull is built from a list of measured and predicted phases of these elements, in the same method. Most of those were relaxed by a learned potential and then loosely by DFT, which in a few left the potential's cell as it was.", "The formation energy leaves out zero-point energy, which matters with so much hydrogen.", "The cohesive energy is relative to free atoms, and not to free molecules.", "An organic compound can lie far above the hull and still keep, since its bonds change only over high barriers.", "The groups are judged by their atoms' distances, and leave out bonds to metals.", "A label such as C1 counts that element's sites, in the structure's order.", "Our list of phases has no other structure of this formula, so none was compared.", "In a crystal of molecules, the gap in r²SCAN+rVV10 was typically 35 to 45% narrower than by G₀W₀ in our tests."], "structure": {"cell": {"a": 6.691, "b": 10.369, "c": 10.586, "alpha": 98.01, "beta": 102.77, "gamma": 103.43}, "sites": [["C", "2i", -0.007, 0.1315, 0.3034], ["C", "2i", 0.0207, 0.8269, 0.8167], ["C", "2i", 0.054, 0.3096, 0.182], ["C", "2i", 0.0851, 0.2271, 0.4195], ["C", "2i", 0.1422, 0.4008, 0.3013], ["C", "2i", 0.2982, 0.8484, 0.3485], ["C", "2i", 0.3767, 0.5978, 0.8857], ["C", "2i", 0.429, 0.1364, 0.1066], ["C", "2i", 0.4561, 0.6867, 0.0067], ["C", "2i", 0.4443, 0.1789, 0.9895], ["C", "2i", 0.4892, 0.7695, 0.7757], ["H", "2i", 0.0637, 0.9742, 0.6923], ["H", "2i", 0.0437, 0.3454, 0.0899], ["H", "2i", 0.0854, 0.8995, 0.9093], ["H", "2i", 0.1034, 0.2032, 0.5173], ["H", "2i", 0.1993, 0.5087, 0.3073], ["H", "2i", 0.292, 0.4925, 0.8743], ["H", "2i", 0.3496, 0.0332, 0.1082], ["H", "2i", 0.378, 0.1089, 0.8953], ["H", "2i", 0.4374, 0.6514, 0.096], ["H", "2i", 0.4981, 0.7953, 0.6809], ["O", "2i", 0.0672, 0.644, 0.1599], ["O", "2i", 0.0872, 0.8735, 0.1209], ["O", "2i", 0.1149, 0.2141, 0.7289], ["N", "2i", 0.1571, 0.3577, 0.4154], ["N", "2i", 0.3967, 0.6405, 0.7743], ["S", "2i", 0.0564, 0.7794, 0.209], ["Br", "2i", 0.2789, 0.498, 0.593], ["F", "2i", 0.304, 0.7686, 0.4382], ["F", "2i", 0.3019, 0.9717, 0.4099], ["F", "2i", 0.4758, 0.86, 0.3074]], "relaxed_in": "r²SCAN+rVV10", "before_relaxation": {"source": "a measured one from the Crystallography Open Database", "space_group": "P-1", "cell": {"a": 6.891, "b": 10.522, "c": 10.672, "alpha": 96.95, "beta": 103.37, "gamma": 103.98}, "sites": [["C", "2i", 0.0025, 0.1396, 0.3078], ["C", "2i", 0.012, 0.8199, 0.8126], ["C", "2i", 0.0592, 0.3153, 0.185], ["C", "2i", 0.0908, 0.2334, 0.4212], ["C", "2i", 0.1434, 0.4048, 0.3016], ["C", "2i", 0.2972, 0.8478, 0.3435], ["C", "2i", 0.3698, 0.5956, 0.8804], ["C", "2i", 0.4324, 0.143, 0.1099], ["C", "2i", 0.4466, 0.681, 0.0004], ["C", "2i", 0.4523, 0.1868, 0.9945], ["C", "2i", 0.4867, 0.767, 0.7735], ["H", "2i", 0.0485, 0.9503, 0.6888], ["H", "2i", 0.052, 0.3456, 0.105], ["H", "2i", 0.0681, 0.8816, 0.8907], ["H", "2i", 0.105, 0.2081, 0.5024], ["H", "2i", 0.1894, 0.4959, 0.3005], ["H", "2i", 0.3014, 0.5067, 0.8755], ["H", "2i", 0.3657, 0.0542, 0.1093], ["H", "2i", 0.3962, 0.1283, 0.9144], ["H", "2i", 0.4302, 0.6493, 0.0762], ["H", "2i", 0.4959, 0.7955, 0.696], ["O", "2i", 0.0619, 0.6499, 0.161], ["O", "2i", 0.0906, 0.8755, 0.1201], ["O", "2i", 0.1025, 0.2072, 0.7283], ["N", "2i", 0.1602, 0.3632, 0.4164], ["N", "2i", 0.3924, 0.6391, 0.7701], ["S", "2i", 0.0594, 0.7836, 0.2084], ["Br", "2i", 0.2772, 0.5004, 0.5904], ["F", "2i", 0.2985, 0.7736, 0.4361], ["F", "2i", 0.3144, 0.9717, 0.4001], ["F", "2i", 0.466, 0.8508, 0.3036]]}}, "values": {"formation_energy_eV_per_atom": -0.404, "energy_above_hull_meV_per_atom": 330, "cohesive_energy_eV_per_atom": 4.71, "band_gap_eV": 3.81, "gap_is_direct": true, "least_direct_gap_eV": 3.81, "density_g_per_cm3": 1.88, "volume_Å3_per_atom": 11.01, "magnetic_order": "none", "covalent_groups_of_non_metals_per_formula_unit": {"C10H10BrN2": 1, "CF3O3S": 1}, "dimensions_of_bonding": 0, "is_polar": false, "nearest_neighbours_Å": {"C–H": 1.08, "C–N": 1.33, "C–F": 1.34, "O–S": 1.45, "N–Br": 2.08}, "neighbours": {"C1, C2, C3, C8, C9 and C10": "1 H at 1.08 Å and 2 C at 1.38 to 1.39 Å (C–C–C 119 to 120°)", "C4, C5, C7 and C11": "1 H at 1.08 Å, 1 N at 1.33 to 1.34 Å and 1 C at 1.38 Å (N–C–C 120 to 121°)", "C6": "3 F at 1.34 Å and 1 S at 1.85 Å", "H1, H2, H3, H4, H5, H6, H7, H8, H9 and H10": "1 C at 1.08 Å", "O1, O2 and O3": "1 S at 1.45 Å", "N1 and N2": "2 C at 1.33 to 1.34 Å (121 to 122° apart) and 1 Br at 2.08 to 2.12 Å", "S": "3 O at 1.45 Å and 1 C at 1.85 Å", "Br": "2 N at 2.08 and 2.12 Å (179° apart)", "F1, F2 and F3": "1 C at 1.34 Å"}, "lowest_mixture_of_other_formulas": [{"formula": "C", "share_of_atoms": 0.306}, {"formula": "NH4Br", "space_group": "P-43m", "share_of_atoms": 0.194, "formation_energy_eV_per_atom": -0.6, "structure_is_from": "the Materials Project"}, {"formula": "NH4(HF)3F", "space_group": "R3c", "share_of_atoms": 0.194, "formation_energy_eV_per_atom": -1.365, "structure_is_from": "the Materials Project"}, {"formula": "CO2", "space_group": "Pa-3", "share_of_atoms": 0.145, "formation_energy_eV_per_atom": -1.384, "structure_is_from": "the Materials Project"}, {"formula": "NH4HF2", "space_group": "Pmna", "share_of_atoms": 0.129, "formation_energy_eV_per_atom": -1.183, "structure_is_from": "the Materials Project"}, {"formula": "S", "share_of_atoms": 0.032}], "energy_above_that_mixture_meV_per_atom": 330}, "measured": ["Measured at 100 K: a = 6.891 Å, b = 10.522 Å, c = 10.672 Å, α = 96.95°, β = 103.37° and γ = 103.98° (Kim et al., Crystal Growth & Design, 2014; COD 4512326). The relaxed volume is 4.9% smaller. In the measured cell, the relaxed fractional coordinates put every atom but H within 0.15 Å of its measured place, and every H within 0.26 Å. A measured place of H is often rough, above all where it was found with X-rays, which hardly see H and put it too near the atom that it is bonded to."], "notes_on_the_results": {"notes": ["DFT reaches this structure both by itself and after a learned potential has taken the relaxation's first steps. No distortion of lower symmetry was looked for, except any that an order of spins or orbitals brings, so the crystal may be unstable against one.", "The strongest bonds, judged by their lengths, form separate C₁₀H₁₀N₂Br and CF₃SO₃ groups, and the shortest contact between those is H–O at 2.16 Å. Between atoms other than H it is F–F at 2.78 Å.", "The formation energy is relative to graphite, H₂ molecules, O₂ molecules, N₂ molecules, orthorhombic S₈, solid Br₂ and F₂ molecules.", "No moments survive from a start with parallel spins.", "The band gap is direct, at the zone-boundary point k = (0.5, −0.5, 0). The valence bands are as high at the zone-boundary point k = (0, 0.5, 0), to within 0.01 eV. Here k is in the reciprocal axes of the conventional cell."]}, "run_times": {"relaxation_and_ground_state": ["The learned potential PET-MAD, first guess at the structure, which DFT may not use (62 atoms): 38 s on 4 vCPUs (Intel Xeon).", "r²SCAN+rVV10 single point, 2 runs (62 atoms, spin-polarised): 15 s (12 k-points) and 19 s (18 k-points) on 16 vCPUs (AMD EPYC).", "r²SCAN+rVV10 relaxation, 4 runs (62 atoms): from 14 s (18 k-points, 2 steps) to 61 s (72 k-points, 2 steps) on 16 vCPUs, summing to 2.5 min.", "r²SCAN+rVV10 single point with band energies, 2 runs (62 atoms, 18 k-points): 23 s (bands at 46 k-points) and 29 s (bands at 96 k-points) on 16 vCPUs (AMD EPYC).", "Together these used 65 vCPU-minutes."]}}